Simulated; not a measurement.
{"formula": "Ca2SnAs2", "space_group": "P4/mbm", "property": "orbital make-up of the electronic states", "method": {"name": "r²SCAN+rVV10, with Löwdin's projections of the states", "program": "our DFT code", "known_error": "In our tests on 61 crystals, our DFT code and VASP agreed within 0.05 eV on a centre and 1 point on a share nine times in ten, but another choice of orbitals often changes a share by 10 to 60% of itself, and typically moves a centre by 0.1 eV, or by 0.3 for an early metal's d and 0.7 for a metal's p."}, "notes": ["Our DFT code projects the states on free atoms' orbitals, made orthogonal by Löwdin's method, and our own script averages over energy, so counts and shares are approximate.", "A shell's centre is the mean energy of the middle 80% of its filled states, over all its element's atoms, and its marks are the means around their 10% and 90% points. Its count includes its share of the bonds, so a formally empty shell has one too.", "Energies are from the Fermi level, and states are counted down to −17 eV. A shell may have gaps between its marks, so its centre is a mean and needn't be a level. Weight in a distant band can pull a mark far out, and the centre too.", "Densities of states are of both spins, and are converged to about 5%, except beside narrow peaks and in dips. Those at the Fermi level are averaged over about 0.1 eV, so beside a steep edge they take in its tail.", "The rest of the states lies in shells that aren't named, such as most elements' outer s, or in no orbital, as between the atoms. Most metals' empty p shells aren't projected on, so their neighbours' counts and shares take in part of that weight.", "The empty d shell of Ca is projected on for the shares, and not for the counts.", "The d shell of Ca is wide enough to take in part of the neighbours' states, so its weight at the Fermi level can be too high.", "These states are calculated without spin–orbit coupling, which would split Sn 5p."], "structure": {"cell": {"a": 7.77, "c": 4.02}, "sites": [["Ca", "4g", 0.1488, 0.6488, 0], ["Sn", "2b", 0, 0, 0.5], ["As", "4h", 0.3403, 0.8403, 0.5]], "relaxed_in": "r²SCAN+rVV10", "starting_structure": "a calculated one from the Alexandria database"}, "values": {"filled_shells": {"Sn 5s": {"electrons_per_atom": 1.6, "centre_eV": -6.81, "lower_mark_eV": -10.3, "upper_mark_eV": -1.9}, "Sn 5p": {"electrons_per_atom": 2.6, "centre_eV": null, "lower_mark_eV": null, "upper_mark_eV": -0.7}, "As 4s": {"electrons_per_atom": 1.8, "centre_eV": -10.26, "lower_mark_eV": -11.1, "upper_mark_eV": -6.2}, "As 4p": {"electrons_per_atom": 4.3, "centre_eV": -2.05, "lower_mark_eV": -4.5, "upper_mark_eV": -0.4}}, "states_at_the_fermi_level_per_eV_per_atom": 0.6, "mean_states_per_eV_per_atom_in_ranges_from_the_fermi_level": {"−1.5 to 0 eV": 0.63, "−0.3 to 0 eV": 0.63, "0 to 0.3 eV": 0.37, "0 to 1.5 eV": 0.21}, "shares_at_the_fermi_level_percent": {"As 4p": 62, "Ca 3d": 17, "Sn 5s": 9, "Sn 5p": 7, "As 4s": 1, "the rest": 4}, "states_at_the_fermi_level_per_eV_per_atom_of_its_element": {"Ca 3d": 0.26, "Sn 5s": 0.27, "Sn 5p": 0.21, "As 4s": 0.016, "As 4p": 0.93}}, "ground_state": {"method": "r²SCAN+rVV10", "program": "our DFT code", "energy_above_hull_meV_per_atom": 131, "magnetic_order": "none"}, "notes_on_the_results": {"notes": ["Part of Sn 5p lies far down, among the s bands, which pull its lower mark down to −8.6 eV, and can pull its centre too, which comes out at −2.87 eV, so neither is given as a value.", "Within 1.5 eV of the Fermi level the density of states, per eV and atom and averaged over about 0.1 eV, is highest (0.76) at −0.90 eV. Within 1.5 eV of the Fermi level it is lowest (0.13) at +1.00 eV."]}, "run_times": {"this_property": ["Our DFT code, r²SCAN+rVV10 single point with density of states, 2 runs (10 atoms, 225 k-points, 1,296-point k-mesh for the density of states): 22 to 28 s each on 16 vCPUs.", "Of these, the runs added for the analysis of the shells (methods run: r²SCAN+rVV10) used 5.9 vCPU-minutes.", "Of these, the runs added for the analysis of the Fermi level (methods run: r²SCAN+rVV10) used 7.5 vCPU-minutes.", "A calculation may also rest on runs that weren't added for it."]}}